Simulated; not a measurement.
{"formula": "PrVGe3", "space_group": "P6_3/mmc", "property": "plasma frequency and Fermi velocity", "method": {"name": "r²SCAN", "program": "Our DFT code and BoltzTraP2 26.3.1", "known_error": "In our tests on 28 metals, its plasma frequencies missed the measured ones by 13% in the median and were mostly too high, most of all in the magnets Fe and FeSn, at 1.7 and 2.6 times the measured."}, "notes": ["BoltzTraP2 interpolated the bands from 376 irreducible k-points. The sums over the Fermi surface are at 300 K, without spin–orbit coupling. The plasma frequency is Drude's, unscreened. All electrons are taken to have one mean free path λ, which isn't calculated. Correlations that make electrons heavier are left out.", "These are the figures of the magnetic order that is given, and can change much with that order.", "The remaining notes are on the crystal's structure and ground state.", "Pr is calculated as trivalent, with its 4f electrons held in the core, so their moment and levels are left out. Its PAW file is pslibrary's, regenerated with an added f projector that was set by agreement with VASP.", "r²SCAN can give a metal moments that are too large, or that the real one lacks, and can choose the wrong order."], "caution": "Some of these results are doubtful; see the notes after them.", "values": {"plasma_frequency_eV": 0.81, "rms_fermi_velocity_1e5_m_per_s": 1.95, "resistivity_times_mean_free_path_1e-16_ohm_m2": 171, "lowest_plasma_frequency_eV": 0.79, "highest_plasma_frequency_eV": 0.82, "resistivity_times_mean_free_path_along_best_axis_1e-16_ohm_m2": 160, "resistivity_times_mean_free_path_along_worst_axis_1e-16_ohm_m2": 196}, "structure": {"cell": {"a": 6.236, "c": 5.776}, "sites": [["Pr", "2c", "1/3", "2/3", 0.25], ["V", "2a", 0, 0, 0], ["Ge", "6h", 0.803, 0.606, 0.25]], "relaxed_in": "r²SCAN", "starting_structure": "a calculated one from the Materials Project"}, "ground_state": {"method": "r²SCAN", "program": "our DFT code", "energy_above_hull_meV_per_atom": 0, "magnetic_order_without_4f_moments": "antiferromagnetic"}, "notes_on_the_results": {"notes": ["The plasma frequency is 0.82 eV in the ab plane and 0.79 along c, with a root mean square of 0.81. On their own k-mesh, these sums have 0.13 states per eV and atom at the Fermi level.", "The resistivity times λ is 160 × 10⁻¹⁶ Ω m² in the ab plane and 196 along c, with a harmonic mean of 171.", "In this method it has few carriers, whose number rests on a slight overlap of the bands, so these figures are only rough."]}, "run_times": {"this_property": ["Our DFT code, r²SCAN single point with band energies, 5 runs (10 atoms, 576 k-points, spin-polarised): from 16 s (bands at 65 k-points) to 27 s (bands at 320 k-points) on 16 vCPUs (AMD EPYC), summing to 2.0 min.", "BoltzTraP2, band interpolation and Boltzmann transport, 3 runs (10 atoms, 10 bands): from 3 s (65 irreducible k-points) to 5 s (376 irreducible k-points) on 4 vCPUs (Intel Xeon), summing to 12 s.", "Together these used 33 vCPU-minutes."]}}